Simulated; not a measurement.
{"formula": "CaY2MoO6", "space_group": "P1", "property": "electric field gradients and quadrupole couplings", "method": {"name": "r²SCAN+U (U = 2.7 eV on Mo)", "program": "dft", "known_error": "In our tests on 74 crystals, none a known magnet or with a U, 83 quadrupole couplings lay typically 10% from the measured ones, but small ones can be far off, and in four salts with nearly degenerate d orbitals Fe's Mössbauer splittings were mostly 1.6 to 3 times too large."}, "notes": ["The gradients are for atoms at rest. Vzz is the tensor's principal value of largest size. A coupling is the size of eQVzz/h, for the isotope's tabulated quadrupole moment Q (Stone, IAEA, INDC(NDS)-0833, 2021). A site's number counts its element's sites in the structure's order.", "The gradients are those of the magnetic state, whose order, uneven filling of the orbitals or slight distortion can give a site a gradient or an asymmetry that the structure's symmetry forbids. Where it makes a site's atoms differ, the largest is given. An NQR line leaves out the hyperfine field of that order, which would split it.", "The remaining notes are on the crystal's structure and ground state.", "The gap in r²SCAN+U may be too narrow, but a U on Mo or W can also open a gap in a crystal that is really a metal.", "r²SCAN+U can choose the wrong magnetic order, or give one to a crystal that really has none."], "caution": "Some of these results are doubtful; see the notes after them.", "values": {"sites": {"Ca": {"Vzz_1e21_V_per_m2": 2.05, "asymmetry": 0.45, "isotope": "43Ca", "quadrupole_coupling_size_MHz": 2.02, "highest_NQR_line_MHz": 0.424}, "Y1": {"Vzz_1e21_V_per_m2": 8.7, "asymmetry": 0.29}, "Y2": {"Vzz_1e21_V_per_m2": 4.09, "asymmetry": 0.62}, "Mo": {"Vzz_1e21_V_per_m2": -10.9, "asymmetry": 0.26, "isotope": "95Mo", "quadrupole_coupling_size_MHz": 5.79, "highest_NQR_line_MHz": 1.71}, "O1": {"Vzz_1e21_V_per_m2": 4.16, "asymmetry": 0.09, "Vzz_axis": "towards a neighbouring Mo", "isotope": "17O", "quadrupole_coupling_size_MHz": 2.57, "highest_NQR_line_MHz": 0.77}, "O2": {"Vzz_1e21_V_per_m2": 3.01, "asymmetry": 0.89, "Vzz_axis": "towards a neighbouring Mo", "isotope": "17O", "quadrupole_coupling_size_MHz": 1.86, "highest_NQR_line_MHz": 0.501}, "O3": {"Vzz_1e21_V_per_m2": -3.43, "asymmetry": 0.63, "Vzz_axis": "at 89° to its shortest bond (to Mo)", "isotope": "17O", "quadrupole_coupling_size_MHz": 2.13, "highest_NQR_line_MHz": 0.598}, "O4": {"Vzz_1e21_V_per_m2": 3.21, "asymmetry": 0.97, "Vzz_axis": "towards a neighbouring Mo", "isotope": "17O", "quadrupole_coupling_size_MHz": 1.99, "highest_NQR_line_MHz": 0.528}, "O5": {"Vzz_1e21_V_per_m2": -2.89, "asymmetry": 0.68, "Vzz_axis": "at 85° to its shortest bond (to Mo)", "isotope": "17O", "quadrupole_coupling_size_MHz": 1.79, "highest_NQR_line_MHz": 0.499}, "O6": {"Vzz_1e21_V_per_m2": 4.09, "asymmetry": 0.46, "Vzz_axis": "towards a neighbouring Mo", "isotope": "17O", "quadrupole_coupling_size_MHz": 2.53, "highest_NQR_line_MHz": 0.732}}}, "structure": {"cell": {"a": 5.63, "b": 5.645, "c": 5.876, "alpha": 117.83, "beta": 90.37, "gamma": 119.49}, "sites": [["Ca", "1a", 0, 0, 0], ["Y", "1a", 0.2138, 0.4358, 0.6507], ["Y", "1a", 0.7241, 0.4449, 0.1681], ["Mo", "1a", 0.5152, 0.0247, 0.5377], ["O", "1a", 0.137, 0.5384, 0.331], ["O", "1a", 0.323, 0.2008, 0.8075], ["O", "1a", 0.4068, 0.1875, 0.3407], ["O", "1a", 0.5988, 0.9314, 0.8152], ["O", "1a", 0.7756, 0.9236, 0.3403], ["O", "1a", 0.8839, 0.4915, 0.8176]], "relaxed_in": "r²SCAN+U (U = 2.7 eV on Mo)", "starting_structure": "a calculated one from the Alexandria database"}, "ground_state": {"method": "r²SCAN+U", "program": "dft", "energy_above_hull_meV_per_atom": 73, "magnetic_order": "antiferromagnetic"}, "notes_on_the_results": {"notes": ["By Löwdin's projections, O1's p orbital along the axis of Vzz holds 1.62 electrons, and the two across it 1.71 each on average; O3's p orbital along the axis of Vzz holds 1.74 electrons, and the two across it 1.64 each on average; O6's p orbital along the axis of Vzz holds 1.62 electrons, and the two across it 1.71 each on average. These counts move charge from anions to cations, so they compare only between sites with like neighbours, and to about 0.03 electron. In our tests an imbalance of under 0.2 electron followed the gradient poorly.", "Where the asymmetry is near 1, Vzz's sign and axis say little.", "The remaining notes are on the crystal's structure and ground state.", "The electrons with a U may settle in several states, and this is the lowest that a search found in this cell."]}, "run_times": {"this_property": ["r²SCAN+U single point with electric field gradients (20 atoms, 196 k-points, spin-polarised): 2.0 min on 16 vCPUs (AMD EPYC).", "r²SCAN+U single point (20 atoms, 196 k-points, spin-polarised): 2.1 min on 16 vCPUs (AMD EPYC).", "Together these used 66 vCPU-minutes."]}}